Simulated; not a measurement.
{"formula": "Cs2YCuBr6", "space_group": "Fm-3m", "property": "electric field gradients and quadrupole couplings", "method": {"name": "r²SCAN+rVV10", "program": "dft", "known_error": "In our tests on 74 crystals, 83 quadrupole couplings of various elements lay typically 10% from the measured ones, and within 25% four times in five, though small ones can be far off."}, "notes": ["The gradients are for atoms at rest. Vzz is the tensor's principal value of largest size. A coupling is the size of eQVzz/h, for the isotope's tabulated quadrupole moment Q (Stone, IAEA, INDC(NDS)-0833, 2021).", "The remaining notes are on the crystal's structure and ground state.", "r²SCAN binds monovalent Cu in halides too weakly against divalent Cu and the metal, by 0.3 to 0.5 eV for each Cu atom in our tests against measurement. So it makes the real CuCl, CuBr and CuI unstable, and halides with less Cu too stable.", "r²SCAN+rVV10 puts Cu's and Ag's filled d levels too high, so such a compound's gap is typically 1 to 2 eV too narrow, and can close."], "structure": {"cell": {"a": 10.871}, "sites": [["Cs", "8c", 0.25, 0.25, 0.25], ["Y", "4a", 0, 0, 0], ["Cu", "4b", 0.5, 0.5, 0.5], ["Br", "24e", 0.2556, 0, 0]], "relaxed_in": "r²SCAN+rVV10", "starting_structure": "a calculated one from the Materials Project"}, "values": {"sites": {"Cs": {"Vzz_1e21_V_per_m2": 0.0}, "Y": {"Vzz_1e21_V_per_m2": 0.0}, "Cu": {"Vzz_1e21_V_per_m2": 0.0}, "Br": {"Vzz_1e21_V_per_m2": 14.8, "asymmetry": 0.0, "Vzz_axis": "along ⟨100⟩ (along its bonds to Cu and Y)", "isotope": "79Br", "quadrupole_coupling_size_MHz": 111, "highest_NQR_line_MHz": 55.4}}}, "ground_state": {"method": "r²SCAN+rVV10", "program": "dft", "energy_above_hull_meV_per_atom": 29, "magnetic_order": "none"}, "notes_on_the_results": {"notes": ["Among the atoms of Br, Vzz lies along 3 different directions.", "By Löwdin's projections, Br's p orbital along the axis of Vzz holds 1.75 electrons, and the two across it 1.84 each on average. These counts move charge from anions to cations, so they compare only between sites with like neighbours, and to about 0.03 electron. In our tests an imbalance of under 0.2 electron followed the gradient poorly."]}, "run_times": {"this_property": ["r²SCAN+rVV10 single point with electric field gradients (10 atoms, 5×5×5 k-mesh): 19 s on 4 vCPUs (Intel Xeon).", "r²SCAN+rVV10 single point (10 atoms, 5×5×5 k-mesh): 21 s on 4 vCPUs (Intel Xeon).", "Together these used 2.7 vCPU-minutes."]}}